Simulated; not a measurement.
{"formula": "Sr4Au5Ge2", "space_group": "P2/m", "property": "relaxed structure and formation energy", "method": {"name": "r²SCAN", "program": "dft", "known_error": "On alloys and other crystals with few anions or none in our tests, it missed measured formation enthalpies by 0.05 eV per atom and volumes by 1.5% on average. Its competing phases and elements may have used any of our builds. Put on one zero, their energies agreed within 0.13 meV per atom in nine of ten, but about one magnetic run in fifty ended in another state."}, "notes": ["The values with spin–orbit coupling rest on a further run, with no atom moved. All the others leave it out.", "The hull is built from a list of measured and predicted phases of these elements, in the same method. Most of those were relaxed by a learned potential and then loosely by DFT, which in a few left the potential's cell as it was.", "In our tests the cohesive energies of 22 transition metals missed by 0.4 eV per atom on average, and a compound carries its elements' errors in proportion.", "The states at the Fermi level are averaged over about 0.1 eV.", "A label such as Sr1 counts that element's sites, in the structure's order.", "The formation energy is relative to fcc Sr (ferromagnetic in r²SCAN, unlike the real metal; the moments lower that metal by about 8 meV per Sr atom), fcc Au and diamond Ge.", "Our list of phases has no other structure of this formula, so none was compared."], "values": {"formation_energy_eV_per_atom": -0.688, "energy_above_hull_meV_per_atom": 89, "cohesive_energy_eV_per_atom": 3.6, "band_gap_eV": 0.0, "states_at_fermi_level_per_eV_per_atom": 0.39, "unenhanced_sommerfeld_coefficient_mJ_per_K2_per_mol_of_atoms": 0.92, "density_g_per_cm3": 8.66, "volume_Å3_per_atom": 25.81, "magnetic_order": "none", "formation_energy_with_spin_orbit_eV_per_atom": -0.687, "band_gap_with_spin_orbit_eV": 0.0, "states_at_fermi_level_with_spin_orbit_per_eV_per_atom": 0.41, "dimensions_of_bonding": 3, "is_polar": false, "nearest_neighbours_Å": {"Ge–Ge": 2.43, "Au–Ge": 2.61, "Au–Au": 2.83, "Sr–Au": 3.17}, "neighbours": {"Sr1": "6 Au (2 at 3.22, 2 at 3.27 and 2 at 3.40 Å) and 4 Ge (2 at 3.34 and 2 at 3.37 Å)", "Sr2": "8 Au at 3.17 to 3.58 Å and 2 Ge at 3.27 Å", "Au1": "4 Au (2 at 2.84 and 2 at 3.09 Å) and 4 Sr at 3.24 Å", "Au2": "1 Ge at 2.64 Å, 2 Au at 2.83 and 3.09 Å and 6 Sr (2 at 3.20, 2 at 3.27 and 2 at 3.40 Å)", "Au3": "1 Ge at 2.61 Å, 2 Au at 2.84 and 3.19 Å and 6 Sr (2 at 3.17, 2 at 3.22 and 2 at 3.58 Å)", "Ge": "1 Ge at 2.43 Å, 2 Au at 2.61 and 2.64 Å and 6 Sr (2 at 3.27, 2 at 3.34 and 2 at 3.37 Å)"}, "lowest_mixture_of_other_formulas": [{"formula": "SrAuGe", "space_group": "Imm2", "share_of_atoms": 0.545, "formation_energy_eV_per_atom": -0.752, "structure_is_from": "our own calculations"}, {"formula": "Sr3Au4", "space_group": "Immm", "share_of_atoms": 0.318, "formation_energy_eV_per_atom": -0.812, "structure_is_by_analogy": true}, {"formula": "SrAu2", "space_group": "Imma", "share_of_atoms": 0.136, "formation_energy_eV_per_atom": -0.793, "structure_is_from": "the Materials Project"}], "energy_above_that_mixture_meV_per_atom": 89}, "structure": {"cell": {"a": 7.549, "b": 4.394, "c": 8.562, "beta": 91.67}, "sites": [["Sr", "2m", 0.2338, 0, 0.3805], ["Sr", "2m", 0.2744, 0, 0.8682], ["Au", "1b", 0, 0.5, 0], ["Au", "2n", 0.0854, 0.5, 0.6494], ["Au", "2n", 0.3516, 0.5, 0.1285], ["Ge", "2n", 0.4335, 0.5, 0.6274]], "relaxed_in": "r²SCAN", "before_relaxation": {"source": "a calculated one from the Alexandria database", "space_group": "P2/m", "cell": {"a": 7.667, "b": 4.35, "c": 8.811, "beta": 92.54}, "sites": [["Sr", "2m", 0.2301, 0, 0.3728], ["Sr", "2m", 0.2743, 0, 0.8656], ["Au", "1b", 0, 0.5, 0], ["Au", "2n", 0.0917, 0.5, 0.6438], ["Au", "2n", 0.3665, 0.5, 0.1234], ["Ge", "2n", 0.435, 0.5, 0.6234]]}}, "notes_on_the_results": {"notes": ["DFT reaches this structure both by itself and after a learned potential has taken the relaxation's first steps. No distortion of lower symmetry was looked for, except any that an order of spins or orbitals brings, so the crystal may be unstable against one.", "No lower state came from starting with parallel spins."]}, "run_times": {"relaxation_and_ground_state": ["The learned potential PET-MAD, first guess at the structure, which DFT may not use (11 atoms): 15 s on 4 vCPUs (AMD EPYC).", "r²SCAN single point, 3 runs (11 atoms): from 26 s (120 k-points, light settings) to 33 s (36 k-points, spin-polarised) on 4 vCPUs (Intel Xeon), summing to 90 s.", "r²SCAN single point, 3 runs (11 atoms): from 12 s to 17 s (both of those: 120 k-points, spin-polarised, light settings) on 16 vCPUs (Intel Xeon), summing to 45 s.", "r²SCAN relaxation, 4 runs (11 atoms): from 14 s (54 k-points, 5 steps) to 41 s (320 k-points, 4 steps) on 16 vCPUs (Intel Xeon), summing to 1.8 min.", "r²SCAN single point with band energies (11 atoms, 168 k-points, bands at 251 k-points): 33 s on 16 vCPUs (Intel Xeon).", "r²SCAN single point with density of states (11 atoms, 72 k-points, 576-point k-mesh for the density of states): 25 s on 16 vCPUs (Intel Xeon).", "r²SCAN+SOC single point with density of states (11 atoms, 72 k-points, 576-point k-mesh for the density of states): 92 s on 16 vCPUs (Intel Xeon).", "Together these used 88 vCPU-minutes."]}}